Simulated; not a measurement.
{"formula": "BaCaMgCl6", "space_group": "P-31c", "property": "band gap", "method": {"name": "HSE06, without phonons or spin–orbit coupling, but for the values that name the coupling", "program": "dft"}, "notes": ["HSE06's band edges were sought on its k-mesh, at points where the ground state's bands lie at or near their edges, and where its own levels pointed to a narrower gap. So a place that symmetry doesn't fix is usually taken from those bands, and is only rough.", "Coordinates of k are in the reciprocal axes of the conventional cell."], "values": {"band_gap_eV": 6.94, "gap_type": "indirect", "valence_top_at": "near k = (0.33, 0, 0)", "conduction_bottom_at": "Γ", "least_direct_gap_eV": 6.99, "least_direct_gap_at": "Γ", "band_gap_with_spin_orbit_eV": 6.94}, "structure": {"cell": {"a": 6.804, "c": 12.964}, "sites": [["Ba", "2b", 0, 0, 0], ["Ca", "2c", "1/3", "2/3", 0.25], ["Mg", "2d", "2/3", "1/3", 0.25], ["Cl", "12i", 0.0229, 0.3783, 0.6372]], "relaxed_in": "r²SCAN+rVV10", "starting_structure": "a calculated one from the Alexandria database"}, "ground_state": {"method": "r²SCAN+rVV10", "program": "dft", "energy_above_hull_meV_per_atom": 46, "band_gap_eV": 6.19, "magnetic_order": "none"}, "notes_on_the_results": {"notes": ["Spin–orbit coupling doesn't change the gap in r²SCAN on this structure, and so is taken not to change HSE06's."], "on_the_method": {"known_error": "In our tests on 19 halides to which it gave over 6 eV, HSE06 was 2 eV narrower than the measured gap on average."}}, "run_times": {"this_property": ["HSE06 single point with band energies (18 atoms, 12 k-points, bands at 3 k-points): 35 s on 16 vCPUs (Intel Xeon).", "r²SCAN single point, 2 runs (18 atoms): 14 s (32 k-points) and 22 s (75 k-points) on 4 vCPUs (Intel Xeon).", "r²SCAN single point with band energies, 2 runs (18 atoms, 32 k-points): 11 s (bands at 21 k-points) and 13 s (bands at 25 k-points) on 16 vCPUs (Intel Xeon).", "r²SCAN+SOC single point with band energies (18 atoms, 32 k-points, with a search for the band edges over many further k-points): 29 s on 16 vCPUs (Intel Xeon).", "Together these used 26 vCPU-minutes.", "Of these, the runs added for a study of the band edges with spin–orbit coupling (methods run: r²SCAN, r²SCAN+SOC) used 17 vCPU-minutes.", "A calculation may also rest on runs that weren't added for it."]}}